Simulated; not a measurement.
{"material": "amorphous Al₅₈Mg₄₂ oxide", "family": "amorphous high-κ oxides", "design": {"base": "Al", "second": "Mg", "second_percent": 42, "third": null, "third_percent": 0, "fourth": null, "fourth_percent": 0, "nitrogen": 0}, "nominal_atomic_percent": {"Al": 25.33, "Mg": 18.34, "O": 56.33}, "method": "One cell of this glass, which learned potentials quenched from the melt and DFT then relaxed. One cell's values scatter about the glass's. Springs kept the hot anions from pairing. So fast a quench leaves more disorder than a real glass has, and the composition may really crystallise or unmix. VASP then calculated the cells in r²SCAN+rVV10 at one k-point, without spin. A cell counts as relaxed if no force is over 0.15 eV/Å. A learned potential proposes how the ions follow a strain or a field, and directions in which it slides are pinned. That can leave one cell's modulus a fifth too high. The moduli are Voigt's averages, an upper bound. Neighbours are counted within 1.32 times the cation's usual distance to its three nearest anions, and their means are over the cations. The mean bond length averages each kind of bond's median. The formation energy is from the elements' crystals and molecules, whose runs had their own cutoff and k-meshes, with no correction. The electrons' responses are plain r²SCAN's. The spectrum is of independent electrons on a finer mesh, with the empty bands raised by HSE06's shift. Tauc's line is fitted where α is 30,000 to 200,000 per cm, and no gap is given where it ends well below the cells' lowest transitions. The index is at 633 nm, from ε∞ in a finite field, with that spectrum's dispersion.", "check_against_measurements": {"summary": "Against measurements on dense films and bulk glasses of oxides and oxynitrides, this method's mean error, and its root-mean-square error in a change, were: density 1% low and 5% (45 cases); Young's modulus 18% low and 21% (29 cases); index 1% high and 3% (34 cases); dielectric constant κ 3% low and 37% (76 cases); Tauc gap 13% low and 23% (31 cases, and 1 with no value). Over amorphous materials of all sorts, they were 1% high and 2% for 50 bond lengths, and 1% high and 13% for 53 coordination numbers. No formation energy or thermal conductivity was compared.", "properties": {"density": {"bar": "met", "least_change_taken_as_resolved": "12%"}, "Young's modulus": {"bar": "missed, with an error in a change of 21% (23% among films), against a bar of 11% and 64% for predicting no change", "least_change_taken_as_resolved": "26%"}, "refractive index": {"bar": "missed, with an error in a change of 4.1% among films, against a bar of 3.5% and 19% for predicting no change", "least_change_taken_as_resolved": "7%"}, "dielectric constant κ": {"bar": "missed, with an error in a change of 37% (45% among films), against a bar of 15% and 90% for predicting no change", "least_change_taken_as_resolved": "57%"}, "Tauc gap": {"bar": "missed, with an error in a change of 23%, against a bar of 9% and 39% for predicting no change", "least_change_taken_as_resolved": "26%"}, "mean bond length": {"bar": "missed, with an error in a change of 2.7% among films, against a bar of 2% and 22% for predicting no change", "least_change_taken_as_resolved": "4%"}, "mean coordination number": {"bar": "missed, with an error in a change of 13% (15% among films), against a bar of 10% and 69% for predicting no change", "least_change_taken_as_resolved": "17%"}}}, "atoms_in_the_cell": {"Al": 26, "Mg": 19, "O": 58}, "density_g_per_cm3": 3.004, "youngs_modulus_gpa": 114.658, "mean_coordination": 4.511, "mean_bond_length_angstrom": 1.896, "formation_energy_ev_per_atom": -3.107, "bulk_modulus_gpa": 106.892, "shear_modulus_gpa": 43.391, "failures": [], "structure_from_the_learned_potential": {"cubic_cell_side_angstrom": 10.496, "positions_angstrom": {"Al": [[6.01, 1.896, 0.97], [3.194, 9.505, 5.042], [7.56, 8.535, 1.337], [1.119, 8.594, 7.505], [1.189, 9.875, 2.512], [5.901, 7.957, 6.52], [0.738, 2.363, 3.149], [3.961, 3.345, 2.801], [10.215, 4.948, 9.817], [3.988, 10.164, 1.423], [10.096, 0.366, 5.564], [3.223, 7.048, 6.861], [2.252, 2.001, 5.566], [5.801, 5.644, 3.187], [7.669, 5.518, 0.903], [8.888, 7.372, 7.787], [8.603, 1.598, 9.856], [1.857, 4.766, 1.614], [6.994, 9.445, 9.099], [2.253, 3.133, 8.148], [4.869, 7.536, 0.51], [4.286, 1.713, 9.537], [7.744, 2.36, 4.976], [9.486, 4.765, 4.533], [4.733, 4.648, 10.295], [5.665, 8.327, 3.537]], "Mg": [[8.374, 3.206, 2.223], [5.067, 0.299, 6.646], [2.441, 5.563, 9.376], [10.28, 6.728, 1.967], [8.46, 7.942, 4.567], [4.728, 3.563, 7.224], [1.243, 1.514, 0.587], [2.706, 4.734, 4.7], [6.704, 5.435, 5.948], [5.777, 0.885, 3.831], [0.729, 5.763, 7.058], [1.123, 7.181, 4.34], [1.026, 0.571, 8.456], [9.906, 9.468, 10.266], [7.587, 4.566, 8.805], [8.76, 0.081, 2.803], [7.066, 2.018, 7.579], [1.883, 8.04, 0.045], [9.982, 2.994, 7.149]], "O": [[7.709, 2.104, 0.785], [10.356, 7.506, 6.833], [8.443, 7.036, 1.245], [10.246, 0.973, 9.904], [8.451, 9.934, 0.95], [5.903, 9.257, 7.697], [6.98, 4.723, 2.296], [0.81, 1.392, 4.715], [1.041, 5.84, 0.322], [7.591, 7.285, 6.549], [0.412, 10.093, 6.881], [1.086, 9.177, 9.195], [5.306, 7.08, 2.193], [5.008, 8.897, 5.2], [1.237, 2.047, 7.193], [9.093, 4.523, 0.587], [3.637, 4.145, 8.819], [6.292, 1.549, 5.656], [2.492, 2.936, 3.782], [3.58, 8.679, 0.634], [9.897, 3.503, 3.4], [2.752, 8.745, 6.595], [0.556, 8.552, 1.473], [1.155, 3.178, 1.515], [4.845, 9.828, 2.915], [3.993, 6.286, 10.221], [2.205, 6.268, 5.685], [7.679, 1.615, 3.399], [4.888, 6.57, 6.858], [7.302, 8.85, 3.087], [3.586, 4.308, 1.328], [10.381, 4.48, 5.976], [4.968, 0.581, 0.26], [8.927, 1.671, 6.109], [4.901, 1.701, 7.933], [8.561, 8.626, 8.931], [9.685, 6.489, 3.961], [6.299, 8.501, 0.042], [1.952, 8.999, 3.898], [0.951, 4.317, 8.648], [0.097, 0.817, 2.347], [6.427, 5.377, 10.176], [9.171, 5.832, 8.66], [2.433, 0.358, 1.686], [6.34, 6.773, 4.442], [4.564, 4.622, 3.886], [5.3, 2.977, 10.3], [7.826, 4.159, 4.908], [1.61, 5.772, 2.997], [3.001, 3.48, 6.367], [6.538, 4.046, 7.304], [5.114, 2.111, 2.476], [2.052, 6.951, 8.192], [9.421, 9.676, 4.477], [7.399, 0.646, 8.978], [3.482, 0.69, 5.434], [8.692, 2.952, 8.676], [2.511, 1.771, 9.445]]}}, "structure_relaxed_by_dft": {"cubic_cell_side_angstrom": 10.496, "positions_angstrom": {"Al": [[6.015, 1.905, 0.968], [3.188, 9.508, 5.062], [7.568, 8.538, 1.336], [1.108, 8.594, 7.505], [1.192, 9.878, 2.52], [5.898, 7.949, 6.514], [0.735, 2.364, 3.14], [3.965, 3.346, 2.807], [10.21, 4.932, 9.82], [3.992, 10.166, 1.417], [10.094, 0.367, 5.562], [3.217, 7.043, 6.873], [2.238, 2.005, 5.566], [5.797, 5.651, 3.195], [7.665, 5.525, 0.907], [8.886, 7.365, 7.79], [8.608, 1.591, 9.856], [1.85, 4.763, 1.617], [6.995, 9.442, 9.091], [2.252, 3.127, 8.144], [4.873, 7.535, 0.503], [4.29, 1.721, 9.536], [7.746, 2.365, 4.977], [9.491, 4.769, 4.531], [4.731, 4.654, 10.298], [5.659, 8.332, 3.532]], "Mg": [[8.373, 3.212, 2.22], [5.064, 0.303, 6.647], [2.432, 5.548, 9.382], [10.284, 6.727, 1.973], [8.46, 7.947, 4.565], [4.727, 3.564, 7.215], [1.248, 1.506, 0.585], [2.698, 4.74, 4.698], [6.711, 5.433, 5.952], [5.799, 0.885, 3.82], [0.727, 5.763, 7.058], [1.12, 7.186, 4.341], [1.029, 0.569, 8.453], [9.91, 9.466, 10.266], [7.583, 4.561, 8.809], [8.767, 0.084, 2.796], [7.066, 2.012, 7.581], [1.897, 8.037, 0.046], [9.982, 2.997, 7.149]], "O": [[7.715, 2.104, 0.783], [10.35, 7.504, 6.835], [8.45, 7.037, 1.25], [10.252, 0.971, 9.898], [8.464, 9.935, 0.951], [5.911, 9.258, 7.684], [6.971, 4.728, 2.297], [0.799, 1.402, 4.712], [1.03, 5.829, 0.323], [7.586, 7.269, 6.562], [0.405, 10.094, 6.883], [1.091, 9.172, 9.198], [5.301, 7.081, 2.192], [4.996, 8.899, 5.196], [1.231, 2.046, 7.189], [9.079, 4.519, 0.585], [3.635, 4.136, 8.819], [6.29, 1.543, 5.65], [2.485, 2.941, 3.776], [3.59, 8.685, 0.621], [9.9, 3.513, 3.392], [2.744, 8.741, 6.608], [0.567, 8.548, 1.479], [1.152, 3.173, 1.504], [4.863, 9.838, 2.9], [3.982, 6.286, 10.221], [2.204, 6.272, 5.683], [7.69, 1.617, 3.4], [4.88, 6.566, 6.867], [7.301, 8.847, 3.086], [3.582, 4.307, 1.334], [10.394, 4.477, 5.972], [4.969, 0.594, 0.262], [8.924, 1.67, 6.11], [4.912, 1.708, 7.933], [8.565, 8.625, 8.929], [9.679, 6.491, 3.968], [6.307, 8.498, 0.038], [1.959, 9.002, 3.905], [0.947, 4.302, 8.655], [0.099, 0.819, 2.341], [6.424, 5.386, 10.176], [9.177, 5.826, 8.659], [2.437, 0.356, 1.689], [6.326, 6.785, 4.453], [4.562, 4.623, 3.896], [5.306, 2.987, 10.297], [7.831, 4.164, 4.905], [1.594, 5.773, 2.998], [2.991, 3.483, 6.366], [6.542, 4.039, 7.301], [5.128, 2.122, 2.479], [2.034, 6.934, 8.195], [9.429, 9.672, 4.468], [7.406, 0.643, 8.976], [3.466, 0.692, 5.458], [8.697, 2.951, 8.681], [2.515, 1.763, 9.434]]}}, "run_times": ["melt and quench on the learned potential PET-MAD-S 1.6 (with VASP's single points, to correct its pressure), 6 runs (101 to 103 atoms): 3,414 to 12,159 s each on 4 vCPUs (AMD EPYC, Intel Xeon).", "r²SCAN+rVV10 relaxation in VASP, 6 runs (101 to 103 atoms): 206 to 512 s each on 16 vCPUs (AMD EPYC, Intel Xeon).", "r²SCAN response to a field in VASP, 4 runs (101 to 103 atoms): 455 to 1,025 s each on 16 vCPUs (AMD EPYC, Intel Xeon).", "r²SCAN+rVV10 force constants in VASP, 4 runs (101 to 103 atoms): 420 to 1,118 s each on 16 vCPUs (AMD EPYC, Intel Xeon).", "r²SCAN+rVV10 elastic constants in VASP, 6 runs (101 to 103 atoms): 484 to 948 s each on 16 vCPUs (AMD EPYC, Intel Xeon).", "HSE06 levels in VASP, 4 runs (101 to 103 atoms): 84 to 243 s each on 16 vCPUs (AMD EPYC, Intel Xeon).", "r²SCAN optical spectrum in VASP, 4 runs (101 to 103 atoms): 249 to 427 s each on 16 vCPUs (AMD EPYC, Intel Xeon)."]}